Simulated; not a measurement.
{"formula": "Y2InAlC", "space_group": "P4/mmm", "property": "electric field gradients and quadrupole couplings", "method": {"name": "r²SCAN", "program": "dft", "known_error": "In our tests on 74 crystals, 83 quadrupole couplings of various elements lay typically 10% from the measured ones, and within 25% four times in five, though small ones can be far off."}, "notes": ["The gradients are for atoms at rest. Vzz is the tensor's principal value of largest size. A coupling is the size of eQVzz/h, for the isotope's tabulated quadrupole moment Q (Stone, IAEA, INDC(NDS)-0833, 2021).", "Spin–orbit coupling is left out, which can move the gradients at and beside In. In our tests it moved some heavy elements' by next to nothing, and Bi's in Bi₂Se₃ by over half."], "caution": "Some of these results are doubtful; see the notes after them.", "values": {"sites": {"Y": {"Vzz_1e21_V_per_m2": -13.6, "asymmetry": 0.08}, "In": {"Vzz_1e21_V_per_m2": 0.39, "asymmetry": 0.0, "isotope": "115In", "quadrupole_coupling_size_MHz": 7.25, "highest_NQR_line_MHz": 1.21}, "Al": {"Vzz_1e21_V_per_m2": -5.69, "asymmetry": 0.0, "Vzz_axis": "along c (towards a neighbouring C)", "isotope": "27Al", "quadrupole_coupling_size_MHz": 20.2, "highest_NQR_line_MHz": 6.05}, "C": {"Vzz_1e21_V_per_m2": 1.57, "asymmetry": 0.0}}}, "structure": {"cell": {"a": 5.058, "c": 3.968}, "sites": [["Y", "2e", 0, 0.5, 0.5], ["In", "1a", 0, 0, 0], ["Al", "1c", 0.5, 0.5, 0], ["C", "1d", 0.5, 0.5, 0.5]], "relaxed_in": "r²SCAN", "starting_structure": "a calculated one from the Alexandria database"}, "ground_state": {"method": "r²SCAN", "program": "dft", "energy_above_hull_meV_per_atom": 60, "magnetic_order": "none"}, "notes_on_the_results": {"notes": ["By Löwdin's projections, Al's p orbital along the axis of Vzz holds 0.63 electrons, and the two across it 0.65 each on average. These counts move charge from anions to cations, so they compare only between sites with like neighbours, and to about 0.03 electron. In our tests an imbalance of under 0.2 electron followed the gradient poorly.", "At Y, In and C, a coarser mesh of k-points may change the gradient by up to a quarter, or by 0.04 × 10²¹ V/m² where it is small."]}, "run_times": {"this_property": ["r²SCAN single point with electric field gradients, 2 runs (5 atoms): 11 s (1,782 k-points) and 23 s (3,840 k-points) on 4 vCPUs (AMD EPYC).", "r²SCAN single point (5 atoms, 882 k-points): 10 s on 4 vCPUs (AMD EPYC).", "Together these used 2.9 vCPU-minutes."]}}